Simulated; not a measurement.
{"formula": "CsKAgBr3", "space_group": "P2_1/m", "property": "orbital make-up of the electronic states", "method": {"name": "r²SCAN+rVV10, with Löwdin's projections of the states", "program": "our DFT code", "known_error": "In our tests on 61 crystals, our DFT code and VASP agreed within 0.05 eV on a centre and 1 point on a share nine times in ten, but another choice of orbitals often changes a share by 10 to 60% of itself, and typically moves a centre by 0.1 eV, or by 0.3 for an early metal's d and 0.7 for a metal's p."}, "notes": ["Our DFT code projects the states on free atoms' orbitals, made orthogonal by Löwdin's method, and our own script averages over energy, so counts and shares are approximate.", "A shell's centre is the mean energy of the middle 80% of its filled states, over all its element's atoms, and its marks are the means around their 10% and 90% points. Its count includes its share of the bonds, so a formally empty shell has one too.", "Energies are from the valence-band top, and states are counted down to −12 eV, or −17 for Cs 5p, K 3p and Br 4p. A shell may have gaps between its marks, so its centre is a mean and needn't be a level. Weight in a distant band can pull a mark far out, and the centre too.", "The shares of the highest filled and the lowest empty state are means over any states that are degenerate with them. Those within 0.3 eV can differ, since a flatter band nearby can outweigh that state.", "The empty d shell of Cs isn't projected on, so the other atoms' shares take in part of that weight.", "These states are calculated without spin–orbit coupling, which would split Br 4p and Cs 5p.", "The remaining notes are on the crystal's structure and ground state.", "r²SCAN+rVV10 puts Cu's and Ag's filled d levels too high, so such a compound's gap is typically 1 to 2 eV too narrow, and can close."], "caution": "Some of these results are doubtful; see the notes after them.", "values": {"filled_shells": {"Cs 5p": {"electrons_per_atom": 6.0, "centre_eV": -6.77, "lower_mark_eV": -6.9, "upper_mark_eV": -6.6}, "K 3p": {"electrons_per_atom": 6.0, "centre_eV": -11.7, "lower_mark_eV": -11.9, "upper_mark_eV": -11.6}, "Ag 4d": {"electrons_per_atom": 9.9, "centre_eV": -2.14, "lower_mark_eV": -3.3, "upper_mark_eV": -0.5}, "Br 4p": {"electrons_per_atom": 5.7, "centre_eV": -1.14, "lower_mark_eV": -3.1, "upper_mark_eV": -0.3}}, "shares_within_0.3_eV_of_the_valence_band_top_percent": {"Br 4p": 73, "Ag 4d": 26, "the rest": 2}, "shares_within_0.3_eV_of_the_conduction_band_bottom_percent": {"Br 4p": 21, "the rest": 79}, "shares_of_the_highest_filled_state_percent": {"Br 4p": 71, "Ag 4d": 28, "the rest": 1}, "shares_of_the_lowest_empty_state_percent": {"Br 4p": 17, "the rest": 83}}, "structure": {"cell": {"a": 9.838, "b": 4.574, "c": 10.168, "beta": 105.54}, "sites": [["Cs", "2e", 0.2034, 0.25, 0.2364], ["K", "2e", 0.6647, 0.25, 0.1398], ["Ag", "2e", 0.0817, 0.25, 0.5935], ["Br", "2e", 0.0967, 0.25, 0.8588], ["Br", "2e", 0.5439, 0.25, 0.8144], ["Br", "2e", 0.7945, 0.25, 0.4732]], "relaxed_in": "r²SCAN+rVV10", "starting_structure": "a calculated one from the Alexandria database"}, "ground_state": {"method": "r²SCAN+rVV10", "program": "our DFT code", "energy_above_hull_meV_per_atom": 39, "magnetic_order": "none"}, "notes_on_the_results": {"notes": ["The highest energy at which Cs 5p holds most of the states is −6.56 eV, and the next band begins 3.00 eV above that. The highest energy at which K 3p holds most of the states is −11.56 eV, and the next band begins 4.55 eV above that.", "The rest of the states lies in shells that aren't named, such as most elements' outer s, or in no orbital, as between the atoms. At the conduction-band bottom it is so large that the named shells are a poor description. Most metals' empty p shells aren't projected on, so their neighbours' counts and shares take in part of that weight."]}, "run_times": {"this_property": ["Our DFT code, r²SCAN+rVV10 single point with density of states (12 atoms, 54 k-points, 432-point k-mesh for the density of states): 56 s on 16 vCPUs (Intel Xeon)."]}}